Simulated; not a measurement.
{"step": "CH2CH(CH2)O* + O* → CH2CH(CH)O* + OH*", "face": "Rh(100)", "about": "Part of a network of reactions for the thermal atomic layer deposition of Rh on itself. The slab was cut from the crystal at rev-vdW-DF2's lattice (a = 3.811 Å), and is 7.6 Å thick, with its lowest 60% of atoms held. In rev-vdW-DF2 its surface energy is 14% above that of the lowest face that was tried, (111). In rev-vdW-DF2's tests of this slab with Cl, CO and an adatom, a finer k-mesh than the energies' moved an energy of adsorption by up to 0.01 eV (0.6%), a wider cell (where the site was the same) by 0.007 eV (0.4%), and more held layers by 0.02 eV (1.1%), where the percentages are of those energies' mean size.", "method": "Plane-wave PAW DFT in our DFT code. rev-vdW-DF2 made the structures and vibrations, from starts that learned potentials proposed, and r²SCAN+rVV10, optB88-vdW and RPBE are single points on those structures. optB88-vdW is close kin to rev-vdW-DF2, so their agreement shows little, and RPBE has no dispersion, so it binds large fragments too weakly. A star marks what is adsorbed. Each fragment is alone in its cell on a clean face, where a film that grows is crowded and rough. Energies are electronic, with no zero-point energy unless they say so. The slab is Rh80, with its lowest 48 atoms held, in a cell of 1.16 nm² by 25 Å, with a dipole correction. Its k-mesh is 2×2 shifted for structures and 3×3 for energies, which are extrapolated from a Gaussian smearing of 0.2 eV. Each energy had a search for lower electronic states. rev-vdW-DF2's also tested for a magnet, and the other methods have spin only where it found one. Wavenumbers are with the slab held still, so by the reduced mass the stretch of a bond to one of its atoms is too low, by up to about half where that atom is much the lighter. Reactants and products are each at their lowest found, and apart, from runs that aren't among those timed here. Atoms count as bonded within 1.22 times the sum of their covalent radii plus 0.1 Å, and hollows of different stacking aren't told apart.", "search": "The learned potential PET-MAD began 18 scans and 40 guesses with the bonds half made, and refined the lowest, which it also tried at 24 other places. Another learned potential climbed from 32 copies of the lowest tops. DFT tried 1 of the lowest paths, and a lower one may exist. Moves between sites and conformers are taken to be faster than the step. One calculator jumped between all these structures, which is the likely cause of any warning on its trajectory's energy.", "known_errors": ["Against 15 barriers of small molecules on Ru, Rh, Ir and NiAl, derived from measurements (three are those of functionals that match molecular beams, one of them RPBE), the mean absolute error was 0.41 eV (46% of the mean size) in rev-vdW-DF2, 0.50 (55%) in r²SCAN+rVV10, 0.35 (39%) in optB88-vdW and 0.16 (18%) in RPBE. On average rev-vdW-DF2 put the 7 from the gas 0.56 eV (77%) too low, the 5 splittings on the surface 0.29 eV (31%) too low and the 3 recombinations 0.28 eV (22%) too high. In rev-vdW-DF2, 29 differences between them of over 0.2 eV (0.87 on average) were 58% off, and 86% had the right sign. So rev-vdW-DF2 missed our pass mark (0.2 eV and 25%, with differences under 50% off and 85% right in sign). RPBE met it. Trends between faces are barely tested. No measured case had a halogen, a precursor or a large ligand, or was on Mo or a silicide.", "A random 162 steps were searched again on PET-MAD alone, about three times as hard and from another seed. In rev-vdW-DF2 its top was over 0.1 eV lower (about 14% of a typical barrier) in 24, and that much higher in 11. Only 10 of the lower ones were converged saddles that lead to the products, and those were at most 0.5 eV lower.", "As a test of the program alone, VASP made r²SCAN+rVV10 single points on the same structures for 1099 steps of smaller fragments without spin. Its barriers differed from our DFT code's by a mean 0.004 eV (0.6% of their mean size), and by at most 0.03."], "outcome": "The top is a saddle that was converged on DFT's forces, with a negative curvature along its mode. DFT relaxations from its two sides gave the structures before and after it. Those could stop at 0.05 eV/Å, so either may be a shelf and no true minimum.", "top_above_the_reactants_eV": {"rev-vdW-DF2": 1.09, "r²SCAN+rVV10": 1.2, "optB88-vdW": 1.13, "RPBE": 1.1, "range": "0.11 eV, 10% of their mean size (0.11 eV without RPBE)"}, "reaction_energy_eV": {"rev-vdW-DF2": 0.09, "r²SCAN+rVV10": 0.07, "optB88-vdW": 0.12, "RPBE": 0.03, "range": "0.09 eV, of values near zero (0.05 eV without RPBE)", "signs": "too near zero to tell"}, "rates": {"about": "By transition-state theory, at kT/h over the highest in free energy of the top and the two sides, with no tunnelling, diffusion or count of equivalent paths. Where two fragments meet, a constant is per site, and is to be multiplied by both coverages. The adsorbate's atoms vibrate harmonically on a rigid slab, with imaginary modes and those under 50 cm⁻¹ raised to that, which understates the entropy of what is loosely bound.", "°C": [200, 300, 400], "forward": {"rev-vdW-DF2_zero_point_change_to_the_top_eV": -0.15, "rev-vdW-DF2_prefactor_over_the_top_at_300_°C_per_s": "2.4e+12", "log10_rate_constant_per_s": {"rev-vdW-DF2": [2.3, 4.1, 5.4], "r²SCAN+rVV10": [1.1, 3.1, 4.5], "optB88-vdW": [1.8, 3.7, 5.0], "RPBE": [2.2, 4.0, 5.2], "range": [1.2, 1.0, 0.9], "range_without_RPBE": [1.2, 1.0, 0.9]}}, "backward": {"rev-vdW-DF2_zero_point_change_to_the_top_eV": -0.15, "rev-vdW-DF2_prefactor_over_the_top_at_300_°C_per_s": "3.9e+12", "log10_rate_constant_per_s": {"rev-vdW-DF2": [3.5, 5.1, 6.3], "r²SCAN+rVV10": [2.1, 4.0, 5.3], "optB88-vdW": [3.4, 5.0, 6.1], "RPBE": [2.8, 4.5, 5.7], "range": [1.4, 1.1, 1.0], "range_without_RPBE": [1.4, 1.1, 1.0]}}}, "in_rev-vdW-DF2": {"apart": {"CH2CH(CH2)O*": "C to 1 Rh (×2); O to 2 Rh", "O*": "O to 4 Rh", "CH2CH(CH)O*": "C to 2 Rh; C to 1 Rh; O to 2 Rh", "OH*": "O to 2 Rh"}, "along_the_path": {"before": {"eV_against_the_top_on_the_structures_mesh": -0.94, "parting_C1–H2_Å": 1.1, "forming_H2–O10_Å": 2.37, "bonded": "C to 1 Rh (×2); O to 2 Rh (×2)"}, "top": {"eV_against_the_top_on_the_structures_mesh": 0.0, "parting_C1–H2_Å": 1.43, "forming_H2–O10_Å": 1.22, "bonded": "C to 1 Rh (×2); O to 2 Rh (×2)"}, "after": {"eV_against_the_top_on_the_structures_mesh": -0.82, "parting_C1–H2_Å": 2.69, "forming_H2–O10_Å": 0.98, "bonded": "C to 2 Rh; C to 1 Rh; O to 2 Rh (×2)"}}, "at_the_top": {"bonds_to_the_slab_Å": {"C1–Rh(s)": [1.97], "C6–Rh(s)": [2.09], "O9–Rh(s)": [2.06, 2.08], "O10–Rh(s)": [1.99, 2.0]}, "own_bonds_Å": {"C1–C4": 1.5, "C4–C6": 1.53, "C4–O9": 1.45, "H2–O10": 1.22}, "bader_charge_e": -1.19, "bader_charges_e": {"C1": -0.29, "C4": 0.45, "C6": -0.13, "O9": -0.9, "O10": -0.83}, "work_function_eV": {"clean": 5.37, "with_it": 5.06}, "d_band_centre_of_the_bonded_atoms_when_clean_eV": -1.69, "largest_move_of_a_slab_atom_Å": 0.12, "wavenumbers_cm-1": "1524i 137 169 230 323 348 369 427 436 496 500 533 620 644 732 789 910 918 993 1053 1102 1123 1190 1233 1248 1365 2828 2927 2932 2991", "structure_Å": "C1 0.00 0.00 1.91; H2 1.28 0.61 1.79; H3 0.27 -0.81 2.62; C4 -1.23 0.76 2.33; H5 -1.17 1.06 3.40; C6 -2.47 -0.11 2.10; H7 -3.38 0.40 2.46; H8 -2.36 -1.09 2.58; O9 -1.35 2.01 1.60; O10 2.46 0.79 1.51; Rh(s) -0.02 -0.55 0.02; Rh(s) -2.70 -0.53 0.06; Rh(s) -0.01 2.22 0.05; Rh(s) -2.75 2.17 0.07; Rh(s) 2.71 -0.58 0.08; Rh(s) 2.69 2.20 0.11"}}, "run_times": ["a search for a fragment's poses with the learned potential PET-MAD (89 atoms): 798 s on 16 vCPUs (Intel Xeon).", "a search for a step's saddles with the learned potential PET-MAD (90 atoms): 1,604 s on 16 vCPUs (AMD EPYC).", "rev-vdW-DF2 search for a saddle and its ends in our DFT code, with the learned potential PET-MAD choosing the steps (90 atoms): 610 s on 16 vCPUs (AMD EPYC).", "rev-vdW-DF2 relaxation of a slab in our DFT code (80 atoms): 67 s on 16 vCPUs (Intel Xeon).", "rev-vdW-DF2 single point on a slab in our DFT code, with a search for lower electronic states, 3 runs (80 to 90 atoms): 36 to 509 s each on 16 vCPUs (AMD EPYC).", "r²SCAN+rVV10 single point on a slab in our DFT code, with a search for lower electronic states, 2 runs (80 to 90 atoms): 157 to 469 s each on 16 vCPUs (AMD EPYC, Intel Xeon).", "optB88-vdW single point on a slab in our DFT code, with a search for lower electronic states, 2 runs (80 to 90 atoms): 90 to 129 s each on 16 vCPUs (AMD EPYC, Intel Xeon).", "RPBE single point on a slab in our DFT code, with a search for lower electronic states, 2 runs (80 to 90 atoms): 55 to 153 s each on 16 vCPUs (AMD EPYC, Intel Xeon).", "searches for saddles and their ends with a learned potential, and not DFT (90 atoms): 16 s on one shared H100.", "rev-vdW-DF2 force constants of an adsorbate by finite differences in our DFT code, 2 runs (90 atoms): 1,811 to 1,867 s each on 16 vCPUs (Intel Xeon)."]}